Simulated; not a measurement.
{"formula": "Li3CuO2", "space_group": "Ibam", "property": "band gap", "method": {"name": "HSE06, without phonons or spin–orbit coupling, but for the values that name the coupling", "program": "dft", "known_error": "In our tests on 80 compounds of Cu or Ag, HSE06 missed the measured gap by 0.35 eV on average, and was usually too narrow."}, "notes": ["Coordinates of k are in the reciprocal axes of the conventional cell.", "The remaining notes are on the crystal's structure and ground state.", "r²SCAN binds monovalent Cu in oxides too weakly against divalent Cu and the metal, by about 0.1 eV for each Cu atom in our test against measurement. So it makes Cu₂O unstable against CuO and Cu, though the real one is stable."], "structure": {"cell": {"a": 4.685, "b": 9.33, "c": 5.008}, "sites": [["Li", "4a", 0, 0, 0.25], ["Li", "8g", 0, 0.2568, 0.25], ["Cu", "4d", 0.5, 0, 0], ["O", "8j", 0.2173, 0.1384, 0]], "relaxed_in": "r²SCAN", "starting_structure": "a calculated one from the Alexandria database"}, "values": {"band_gap_eV": 3.14, "gap_type": "direct", "valence_top_at": "zone-boundary point k = (0, 1, 0)", "conduction_bottom_at": "zone-boundary point k = (0, 1, 0)", "least_direct_gap_eV": 3.14, "band_gap_with_spin_orbit_eV": 3.13}, "ground_state": {"method": "r²SCAN", "program": "dft", "energy_above_hull_meV_per_atom": 22, "band_gap_eV": 2.17, "magnetic_order": "none"}, "notes_on_the_results": {"notes": ["The gap with spin–orbit coupling is HSE06's, less the 0.01 eV that the coupling takes from the gap in r²SCAN on this structure."]}, "run_times": {"this_property": ["HSE06 single point with band energies (12 atoms, 75 k-points, bands at 4 k-points): 9 s on 16 vCPUs (Intel Xeon).", "r²SCAN+SOC single point with band energies (12 atoms, 75 k-points, with a search for the band edges over many further k-points): 8 s on 16 vCPUs (Intel Xeon).", "Together these used 4.5 vCPU-minutes.", "Of these, the runs added for a study of the band edges with spin–orbit coupling (methods run: r²SCAN+SOC) used 2.1 vCPU-minutes.", "A calculation may also rest on runs that weren't added for it."]}}